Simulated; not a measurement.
{"formula": "AlN", "space_group": "F-43m", "property": "relaxed structure and ground state", "method": {"name": "r²SCAN+rVV10", "program": "dft", "in_general": "The crystal is relaxed with density functional theory in a plane-wave PAW code, using r²SCAN+rVV10, with spin. That is r²SCAN, a meta-GGA functional, with the nonlocal rVV10 term for dispersion forces. DFT starts from a learned potential's guess (PET-MAD or PET-OMat) where that lies near the starting structure, and from the starting structure too where the guess goes far. A few collinear magnetic orders are tried wherever a moment survives, and the relaxation keeps the starting symmetry unless such an order lowers it. All this is at 0 K, for perfectly ordered crystals, without zero-point energy, spin–orbit coupling or a Hubbard U."}, "structure": {"cell": {"a": 4.365}, "sites": [["Al", "4a", 0, 0, 0], ["N", "4c", 0.25, 0.25, 0.25]], "relaxed_in": "r²SCAN+rVV10", "starting_structure": "a calculated one from the Materials Cloud three-dimensional crystals database, as copied in the data set Massive Atomic Diversity", "before_relaxation": {"space_group": "F-43m", "cell": {"a": 4.378}, "sites": [["Al", "4a", 0, 0, 0], ["N", "4c", 0.25, 0.25, 0.25]]}}, "values": {"volume_Å3_per_atom": 10.39, "density_g_per_cm3": 3.27, "formation_energy_eV_per_atom": -1.654, "cohesive_energy_eV_per_atom": 5.92, "band_gap_eV": 3.9, "least_direct_gap_eV": 4.84, "magnetic_order": "none"}, "notes_on_the_results": {"notes": ["Relaxed AlN: space group F-43m, 2 atoms in the primitive cell, 10.39 Å³ per atom, 3.27 g/cm³", "Neighbours: Al has 4 N at 1.89 Å [AlN₄ tetrahedron]. N has 4 Al at 1.89 Å. The shortest Al–Al distance is 3.09 Å.", "Formation energy: −1.654 eV per atom, from fcc Al (space group Fm-3m) and N₂ molecules.", "Magnetism: no moments survive from a start with parallel spins.", "Band gap (r²SCAN+rVV10): 3.90 eV, indirect, from Γ to X. The least direct gap is 4.84 eV, at Γ."]}, "run_times": {"this_calculation": ["r²SCAN+rVV10 single point, 2 runs (2 atoms): 3 s (12×12×12 k-mesh) and 4 s (432 k-points, spin-polarised) on 4 vCPUs (AMD EPYC).", "r²SCAN+rVV10 relaxation (2 atoms, 432 k-points, 4 steps): 3 s on 4 vCPUs (Intel Xeon).", "r²SCAN+rVV10 single point with band energies, 3 runs (2 atoms, 432 k-points): from 1 s (bands at 18 k-points) to 4 s (bands at 96 k-points) on 4 vCPUs (Intel Xeon), summing to 6 s.", "Together these used 64 vCPU-seconds."]}}